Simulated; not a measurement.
{"formula": "AcI2Cl", "space_group": "Cmcm", "property": "band gap", "method": {"name": "HSE06, without phonons or spin–orbit coupling, but for the values that name the coupling", "program": "dft"}, "notes": ["HSE06's band edges were sought on its k-mesh, at points where the ground state's bands lie at or near their edges, and where its own levels pointed to a narrower gap. So a place that symmetry doesn't fix is usually taken from those bands, and is only rough.", "The change that spin–orbit coupling makes to the gap is from HSE06 made self-consistent with it.", "Coordinates of k are in the reciprocal axes of the conventional cell."], "values": {"band_gap_eV": 4.05, "gap_type": "indirect, but nearly direct", "valence_top_at": "near k = (0.12, 0, 0.05)", "conduction_bottom_at": "zone-boundary point k = (0, 1, 0)", "least_direct_gap_eV": 4.08, "least_direct_gap_at": "zone-boundary point k = (0, 1, 0)", "band_gap_with_spin_orbit_eV": 3.84, "least_direct_gap_with_spin_orbit_eV": 3.86}, "structure": {"cell": {"a": 4.454, "b": 13.826, "c": 10.103}, "sites": [["Ac", "4c", 0, 0.2373, 0.25], ["I", "8f", 0, 0.1354, 0.5622], ["Cl", "4c", 0, 0.6037, 0.25]], "relaxed_in": "r²SCAN+rVV10", "starting_structure": "a calculated one from the Alexandria database"}, "ground_state": {"method": "r²SCAN+rVV10", "program": "dft", "energy_above_hull_meV_per_atom": 41, "band_gap_eV": 3.52, "band_gap_with_spin_orbit_eV": 3.33, "magnetic_order": "none"}, "notes_on_the_results": {"on_the_method": {"known_error": "In our tests on ten ionic halides to which it gave 4 to 6 eV, HSE06 was 1.1 to 2.6 eV narrower than the measured band gap."}}, "run_times": {"this_property": ["HSE06 single point with band energies, 2 runs (8 atoms): 22 s (12 k-points, bands at 1 k-point) and 53 s (24 k-points, bands at 4 k-points) on 16 vCPUs (Intel Xeon).", "HSE06+SOC single point with band energies (8 atoms, 12 k-points, bands at 1 k-point): 3.4 min on 32 vCPUs (Intel Xeon).", "Together these used 2.1 vCPU-hours."]}}